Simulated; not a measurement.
{"formula": "C4H8N2O2", "space_group": "Pbca", "property": "electric field gradients and quadrupole couplings", "method": {"name": "r²SCAN+rVV10", "program": "dft", "known_error": "In our tests on 74 crystals, 83 quadrupole couplings of various elements lay typically 10% from the measured ones, and within 25% four times in five, though small ones can be far off."}, "notes": ["The gradients are for atoms at rest. Vzz is the tensor's principal value of largest size. A coupling is the size of eQVzz/h, for the isotope's tabulated quadrupole moment Q (Stone, IAEA, INDC(NDS)-0833, 2021). A site's number counts its element's sites in the structure's order.", "Our tests had no ²H, and no ¹⁴N in a molecule. Where water or a CH₃, NH₃ or NH₄ group turns, a measured coupling is an average, and can be far smaller.", "The remaining notes are on the crystal's structure and ground state.", "In a crystal of molecules, the gap in r²SCAN+rVV10 was typically 35 to 45% narrower than by G₀W₀ in our tests."], "values": {"sites": {"C1": {"Vzz_1e21_V_per_m2": 3.79, "asymmetry": 0.49}, "C2": {"Vzz_1e21_V_per_m2": 2.88, "asymmetry": 0.47}, "H1": {"Vzz_1e21_V_per_m2": 2.44, "asymmetry": 0.08, "isotope": "2H", "quadrupole_coupling_size_MHz": 0.169, "highest_NQR_line_MHz": 0.13}, "H2": {"Vzz_1e21_V_per_m2": 2.91, "asymmetry": 0.2, "isotope": "2H", "quadrupole_coupling_size_MHz": 0.201, "highest_NQR_line_MHz": 0.161}, "H3": {"Vzz_1e21_V_per_m2": 2.65, "asymmetry": 0.07, "isotope": "2H", "quadrupole_coupling_size_MHz": 0.183, "highest_NQR_line_MHz": 0.14}, "H4": {"Vzz_1e21_V_per_m2": 2.64, "asymmetry": 0.06, "isotope": "2H", "quadrupole_coupling_size_MHz": 0.182, "highest_NQR_line_MHz": 0.139}, "O": {"Vzz_1e21_V_per_m2": -13.8, "asymmetry": 0.38, "isotope": "17O", "quadrupole_coupling_size_MHz": 8.57, "highest_NQR_line_MHz": 2.5}, "N": {"Vzz_1e21_V_per_m2": -6.37, "asymmetry": 0.43, "Vzz_axis": "at 87° to the line to its nearest atom, an H", "isotope": "14N", "quadrupole_coupling_size_MHz": 3.15, "highest_NQR_line_MHz": 2.7}}}, "structure": {"cell": {"a": 6.482, "b": 9.266, "c": 8.658}, "sites": [["C", "8c", 0.0074, 0.1931, 0.2385], ["C", "8c", 0.101, 0.018, 0.0417], ["H", "8c", 0.0245, 0.7072, 0.1375], ["H", "8c", 0.0482, 0.5228, 0.7786], ["H", "8c", 0.1799, 0.1063, 0.9826], ["H", "8c", 0.203, 0.5758, 0.5421], ["O", "8c", 0.0039, 0.7054, 0.8548], ["N", "8c", 0.0622, 0.0595, 0.2003]], "relaxed_in": "r²SCAN+rVV10", "starting_structure": "a measured one from the Crystallography Open Database"}, "ground_state": {"method": "r²SCAN+rVV10", "program": "dft", "energy_above_hull_meV_per_atom": 139, "magnetic_order": "none"}, "notes_on_the_results": {"notes": ["By Löwdin's projections, N's p orbital along the axis of Vzz holds 1.57 electrons, and the two across it 1.24 each on average. These counts move charge from anions to cations, so they compare only between sites with like neighbours, and to about 0.03 electron. In our tests such counts followed large changes of a gradient, but not always those of about 10%.", "The remaining notes are on the crystal's structure and ground state.", "Another structure of this formula, a measured one (COD 2011375) in space group Pnma, made of separate C₄H₈O₂N₂ molecules whose atoms are bonded differently, lies 57 meV per atom below the crystal."]}, "run_times": {"this_property": ["r²SCAN+rVV10 single point with electric field gradients (64 atoms, 72 k-points): 13 s on 16 vCPUs (AMD EPYC).", "r²SCAN+rVV10 single point (64 atoms, 72 k-points): 34 s on 16 vCPUs (Intel Xeon).", "Together these used 13 vCPU-minutes."]}}